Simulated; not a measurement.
{"material": "amorphous La₀.₆Ga₀.₄O₁.₅ on GaN", "family": "amorphous insulators on GaN and silicon carbide", "design": {"channel": "GaN", "host": "La", "guest": "Ga", "share": 0.4, "nitrogen": 0}, "what": "one periodic stack of amorphous La₀.₆Ga₀.₄O₁.₅ and GaN(0001), with two interfaces", "formula": "Ga137La25H18N120O72", "method": "Quenched from the melt with the learned potential PET-MAD, and partly relaxed in r²SCAN with the channel's inner planes held. The barriers use this stack's line-up, HSE06 edges for the channel, and dielectric-dependent PBE0 edges for the vibrating glass. The channel is two mirrored halves, whose backs are capped with hydrogen and face each other across a gap.", "check_against_measurements": {"summary": "Barriers for holes were compared with 18 photoemission values from three groups, mostly of simple oxides on GaN. A change of insulator within one group's values was 0.63 eV off, against 1.03 eV for predicting no change, but among the metal oxides alone it was hardly better than predicting no change. Barriers for electrons failed the same check (1.6 eV off, no better than no change), and oxynitrides, the interface's own dipole and the other properties are unchecked.", "properties": {"barrier for holes": {"bar": "missed, with an error in a change of 0.63 eV, where 0.5 was allowed and predicting no change gives 1.03", "least_change_taken_as_resolved": "0.65 eV"}}, "failed": {"barrier for electrons": "an error in a change of 1.63 eV, against a bar of 0.50 and 1.60 for predicting no change"}}, "known_limit": "Against 12 measured cases on GaN and SiC, ten of this method's conduction edges were within about 0.8 eV, as often high as low. MgO's was about 3 eV too low, and that of an oxide of Al and Ti 1.5 eV too high. So a change in the barrier for electrons between insulators was no better than predicting none.", "caveats": ["By our own rule, a cell is partly crystallised if its cations' strongest Bragg peak is over half a perfect crystal's. Glassy ones have 0.15 to 0.4 of it, and some lie between.", "The hybrid's gaps of these glasses can miss those of real films by about 2 eV either way. Silica's is 9.9 eV against a measured 8.9 (Afanas'ev and Stesmans, 2000), and MgO's barriers on GaN are 2.3 eV for holes and 0.1 for electrons, against a measured 1.2 and 2.8 (Supardan and colleagues, 2019)."], "against_photoemission": "This very pair wasn't compared. In the check's La₂O₃ on GaN, the barrier for holes is 0.97 eV below one group's measured value. This design may miss by another amount.", "quench_ps": 13.8, "partly_crystallised": false, "strongest_bragg_peak_of_the_cations": 0.278, "barriers_ev": {"electrons": 1.034, "holes": 1.172}, "r2scan_gap_at_one_k_point_ev": 2.408, "largest_force_left_ev_angstrom": 0.241, "structure_from_learned_potential": {"lattice_angstrom": [[9.567, 5.524, 0.0], [-9.567, 5.524, 0.0], [0.0, 0.0, 47.571]], "sites_fractional": [["Ga", 0.9997, 0.4984, 0.5919], ["Ga", 0.17, 0.8312, 0.5906], ["Ga", 0.9992, 0.9914, 0.5922], ["Ga", 0.1605, 0.3291, 0.5882], ["Ga", 0.334, 0.6666, 0.5883], ["Ga", 0.329, 0.1628, 0.5864], ["Ga", 0.4963, 0.4962, 0.5894], ["Ga", 0.6681, 0.8338, 0.5898], ["Ga", 0.5016, 0.9986, 0.5857], ["Ga", 0.6632, 0.3298, 0.5877], ["Ga", 0.8323, 0.6628, 0.5916], ["Ga", 0.8355, 0.1648, 0.5902], ["N", 0.1652, 0.6628, 0.5765], ["N", 0.3331, 0.9984, 0.5753], ["N", 0.161, 0.1611, 0.5763], ["N", 0.3305, 0.497, 0.5762], ["N", 0.5015, 0.8312, 0.5752], ["N", 0.4966, 0.3315, 0.5752], ["N", 0.6651, 0.6638, 0.5775], ["N", 0.8359, 0.9975, 0.577], ["N", 0.6698, 0.1654, 0.5753], ["N", 0.833, 0.4976, 0.5772], ["N", 0.9998, 0.8278, 0.5771], ["N", 0.9979, 0.3338, 0.5762], ["Ga", 0.1657, 0.6658, 0.5355], ["Ga", 0.3324, 0.999, 0.5344], ["Ga", 0.1646, 0.1653, 0.535], ["Ga", 0.3331, 0.4996, 0.535], ["Ga", 0.5005, 0.8325, 0.5344], ["Ga", 0.4999, 0.3336, 0.5345], ["Ga", 0.6671, 0.6665, 0.5358], ["Ga", 0.8343, 0.9999, 0.5358], ["Ga", 0.6682, 0.167, 0.5346], ["Ga", 0.8345, 0.5006, 0.5357], ["Ga", 0.9999, 0.8328, 0.536], ["Ga", 0.9994, 0.334, 0.5353], ["N", 0.0, 0.5, 0.5218], ["N", 0.1667, 0.8333, 0.5218], ["N", 0.0, 0.0, 0.5218], ["N", 0.1667, 0.3333, 0.5218], ["N", 0.3333, 0.6667, 0.5218], ["N", 0.3333, 0.1667, 0.5218], ["N", 0.5, 0.5, 0.5218], ["N", 0.6667, 0.8333, 0.5218], ["N", 0.5, 0.0, 0.5218], ["N", 0.6667, 0.3333, 0.5218], ["N", 0.8333, 0.6667, 0.5218], ["N", 0.8333, 0.1667, 0.5218], ["Ga", 0.0, 0.5, 0.4806], ["Ga", 0.1667, 0.8333, 0.4806], ["Ga", 0.0, 0.0, 0.4806], ["Ga", 0.1667, 0.3333, 0.4806], ["Ga", 0.3333, 0.6667, 0.4806], ["Ga", 0.3333, 0.1667, 0.4806], ["Ga", 0.5, 0.5, 0.4806], ["Ga", 0.6667, 0.8333, 0.4806], ["Ga", 0.5, 0.0, 0.4806], ["Ga", 0.6667, 0.3333, 0.4806], ["Ga", 0.8333, 0.6667, 0.4806], ["Ga", 0.8333, 0.1667, 0.4806], ["N", 0.1667, 0.6667, 0.4672], ["N", 0.3333, 1.0, 0.4672], ["N", 0.1667, 0.1667, 0.4672], ["N", 0.3333, 0.5, 0.4672], ["N", 0.5, 0.8333, 0.4672], ["N", 0.5, 0.3333, 0.4672], ["N", 0.6667, 0.6667, 0.4672], ["N", 0.8333, 1.0, 0.4672], ["N", 0.6667, 0.1667, 0.4672], ["N", 0.8333, 0.5, 0.4672], ["N", 0.0, 0.8333, 0.4672], ["N", 1.0, 0.3333, 0.4672], ["Ga", 0.1667, 0.6667, 0.426], ["Ga", 0.3333, 1.0, 0.426], ["Ga", 0.1667, 0.1667, 0.426], ["Ga", 0.3333, 0.5, 0.426], ["Ga", 0.5, 0.8333, 0.426], ["Ga", 0.5, 0.3333, 0.426], ["Ga", 0.6667, 0.6667, 0.426], ["Ga", 0.8333, 1.0, 0.426], ["Ga", 0.6667, 0.1667, 0.426], ["Ga", 0.8333, 0.5, 0.426], ["Ga", 0.0, 0.8333, 0.426], ["Ga", 1.0, 0.3333, 0.426], ["N", 0.0, 0.5, 0.4126], ["N", 0.1667, 0.8333, 0.4126], ["N", 0.0, 0.0, 0.4126], ["N", 0.1667, 0.3333, 0.4126], ["N", 0.3333, 0.6667, 0.4126], ["N", 0.3333, 0.1667, 0.4126], ["N", 0.5, 0.5, 0.4126], ["N", 0.6667, 0.8333, 0.4126], ["N", 0.5, 0.0, 0.4126], ["N", 0.6667, 0.3333, 0.4126], ["N", 0.8333, 0.6667, 0.4126], ["N", 0.8333, 0.1667, 0.4126], ["Ga", 0.0, 0.5, 0.3714], ["Ga", 0.1667, 0.8333, 0.3714], ["Ga", 0.0, 0.0, 0.3714], ["Ga", 0.1667, 0.3333, 0.3714], ["Ga", 0.3333, 0.6667, 0.3714], ["Ga", 0.3333, 0.1667, 0.3714], ["Ga", 0.5, 0.5, 0.3714], ["Ga", 0.6667, 0.8333, 0.3714], ["Ga", 0.5, 0.0, 0.3714], ["Ga", 0.6667, 0.3333, 0.3714], ["Ga", 0.8333, 0.6667, 0.3714], ["Ga", 0.8333, 0.1667, 0.3714], ["N", 0.1667, 0.6667, 0.358], ["N", 0.3333, 1.0, 0.358], ["N", 0.1667, 0.1667, 0.358], ["N", 0.3333, 0.5, 0.358], ["N", 0.5, 0.8333, 0.358], ["N", 0.5, 0.3333, 0.358], ["N", 0.6667, 0.6667, 0.358], ["N", 0.8333, 1.0, 0.358], ["N", 0.6667, 0.1667, 0.358], ["N", 0.8333, 0.5, 0.358], ["N", 0.0, 0.8333, 0.358], ["N", 1.0, 0.3333, 0.358], ["H", 0.3333, 1.0, 0.3365], ["H", 0.1667, 0.1667, 0.3365], ["H", 0.3333, 0.5, 0.3365], ["H", 0.5, 0.8333, 0.3365], ["H", 0.6667, 0.6667, 0.3365], ["H", 0.6667, 0.1667, 0.3365], ["H", 0.8333, 0.5, 0.3365], ["H", 0.0, 0.8333, 0.3365], ["H", 1.0, 0.3333, 0.3365], ["Ga", 0.9971, 0.4944, 0.9985], ["Ga", 0.1668, 0.8283, 0.0], ["Ga", 0.0001, 0.9953, 0.0043], ["Ga", 0.1647, 0.3307, 0.0011], ["Ga", 0.3326, 0.6585, 0.9985], ["Ga", 0.333, 0.1624, 0.0008], ["Ga", 0.4985, 0.4931, 0.9996], ["Ga", 0.6665, 0.8273, 0.0097], ["Ga", 0.4974, 0.9944, 0.9985], ["Ga", 0.6651, 0.325, 0.9974], ["Ga", 0.8323, 0.6619, 0.0029], ["Ga", 0.8254, 0.152, 0.9986], ["N", 0.1668, 0.6607, 0.0126], ["N", 0.3321, 0.9946, 0.0134], ["N", 0.1668, 0.1646, 0.0146], ["N", 0.3333, 0.4957, 0.0136], ["N", 0.4981, 0.8276, 0.0132], ["N", 0.5012, 0.3283, 0.013], ["N", 0.6637, 0.659, 0.0152], ["N", 0.8332, 0.9944, 0.0156], ["N", 0.6631, 0.1594, 0.0129], ["N", 0.8302, 0.4927, 0.013], ["N", 0.0012, 0.8283, 0.015], ["N", 0.9931, 0.3246, 0.0124], ["Ga", 0.1663, 0.6654, 0.054], ["Ga", 0.3332, 0.9994, 0.0544], ["Ga", 0.1681, 0.1677, 0.0553], ["Ga", 0.3336, 0.4998, 0.0545], ["Ga", 0.497, 0.833, 0.0553], ["Ga", 0.501, 0.3326, 0.0541], ["Ga", 0.6659, 0.6633, 0.0563], ["Ga", 0.8351, 0.0022, 0.0565], ["Ga", 0.6661, 0.1662, 0.0538], ["Ga", 0.8329, 0.4974, 0.0542], ["Ga", 0.0009, 0.8325, 0.0556], ["Ga", 0.9989, 0.3325, 0.0539], ["N", 0.0, 0.5, 0.068], ["N", 0.1667, 0.8333, 0.068], ["N", 0.0, 0.0, 0.068], ["N", 0.1667, 0.3333, 0.068], ["N", 0.3333, 0.6667, 0.068], ["N", 0.3333, 0.1667, 0.068], ["N", 0.5, 0.5, 0.068], ["N", 0.6667, 0.8333, 0.068], ["N", 0.5, 0.0, 0.068], ["N", 0.6667, 0.3333, 0.068], ["N", 0.8333, 0.6667, 0.068], ["N", 0.8333, 0.1667, 0.068], ["Ga", 0.0, 0.5, 0.1092], ["Ga", 0.1667, 0.8333, 0.1092], ["Ga", 0.0, 0.0, 0.1092], ["Ga", 0.1667, 0.3333, 0.1092], ["Ga", 0.3333, 0.6667, 0.1092], ["Ga", 0.3333, 0.1667, 0.1092], ["Ga", 0.5, 0.5, 0.1092], ["Ga", 0.6667, 0.8333, 0.1092], ["Ga", 0.5, 0.0, 0.1092], ["Ga", 0.6667, 0.3333, 0.1092], ["Ga", 0.8333, 0.6667, 0.1092], ["Ga", 0.8333, 0.1667, 0.1092], ["N", 0.1667, 0.6667, 0.1226], ["N", 0.3333, 1.0, 0.1226], ["N", 0.1667, 0.1667, 0.1226], ["N", 0.3333, 0.5, 0.1226], ["N", 0.5, 0.8333, 0.1226], ["N", 0.5, 0.3333, 0.1226], ["N", 0.6667, 0.6667, 0.1226], ["N", 0.8333, 1.0, 0.1226], ["N", 0.6667, 0.1667, 0.1226], ["N", 0.8333, 0.5, 0.1226], ["N", 0.0, 0.8333, 0.1226], ["N", 1.0, 0.3333, 0.1226], ["Ga", 0.1667, 0.6667, 0.1638], ["Ga", 0.3333, 1.0, 0.1638], ["Ga", 0.1667, 0.1667, 0.1638], ["Ga", 0.3333, 0.5, 0.1638], ["Ga", 0.5, 0.8333, 0.1638], ["Ga", 0.5, 0.3333, 0.1638], ["Ga", 0.6667, 0.6667, 0.1638], ["Ga", 0.8333, 1.0, 0.1638], ["Ga", 0.6667, 0.1667, 0.1638], ["Ga", 0.8333, 0.5, 0.1638], ["Ga", 0.0, 0.8333, 0.1638], ["Ga", 1.0, 0.3333, 0.1638], ["N", 0.0, 0.5, 0.1772], ["N", 0.1667, 0.8333, 0.1772], ["N", 0.0, 0.0, 0.1772], ["N", 0.1667, 0.3333, 0.1772], ["N", 0.3333, 0.6667, 0.1772], ["N", 0.3333, 0.1667, 0.1772], ["N", 0.5, 0.5, 0.1772], ["N", 0.6667, 0.8333, 0.1772], ["N", 0.5, 0.0, 0.1772], ["N", 0.6667, 0.3333, 0.1772], ["N", 0.8333, 0.6667, 0.1772], ["N", 0.8333, 0.1667, 0.1772], ["Ga", 0.0, 0.5, 0.2184], ["Ga", 0.1667, 0.8333, 0.2184], ["Ga", 0.0, 0.0, 0.2184], ["Ga", 0.1667, 0.3333, 0.2184], ["Ga", 0.3333, 0.6667, 0.2184], ["Ga", 0.3333, 0.1667, 0.2184], ["Ga", 0.5, 0.5, 0.2184], ["Ga", 0.6667, 0.8333, 0.2184], ["Ga", 0.5, 0.0, 0.2184], ["Ga", 0.6667, 0.3333, 0.2184], ["Ga", 0.8333, 0.6667, 0.2184], ["Ga", 0.8333, 0.1667, 0.2184], ["N", 0.1667, 0.6667, 0.2318], ["N", 0.3333, 1.0, 0.2318], ["N", 0.1667, 0.1667, 0.2318], ["N", 0.3333, 0.5, 0.2318], ["N", 0.5, 0.8333, 0.2318], ["N", 0.5, 0.3333, 0.2318], ["N", 0.6667, 0.6667, 0.2318], ["N", 0.8333, 1.0, 0.2318], ["N", 0.6667, 0.1667, 0.2318], ["N", 0.8333, 0.5, 0.2318], ["N", 0.0, 0.8333, 0.2318], ["N", 1.0, 0.3333, 0.2318], ["H", 0.3333, 1.0, 0.2533], ["H", 0.1667, 0.1667, 0.2533], ["H", 0.3333, 0.5, 0.2533], ["H", 0.5, 0.8333, 0.2533], ["H", 0.6667, 0.6667, 0.2533], ["H", 0.6667, 0.1667, 0.2533], ["H", 0.8333, 0.5, 0.2533], ["H", 0.0, 0.8333, 0.2533], ["H", 1.0, 0.3333, 0.2533], ["O", 0.0528, 0.9868, 0.861], ["La", 0.3602, 0.4658, 0.9276], ["La", 0.4615, 0.1215, 0.9288], ["O", 0.9985, 0.8652, 0.746], ["La", 0.7021, 0.5194, 0.9304], ["O", 0.9518, 0.1078, 0.7765], ["O", 0.8303, 0.6897, 0.965], ["Ga", 0.4364, 0.1078, 0.7068], ["O", 0.1879, 0.8317, 0.6284], ["O", 0.0005, 0.9719, 0.6308], ["O", 0.4098, 0.596, 0.8105], ["O", 0.2618, 0.3121, 0.6764], ["Ga", 0.9759, 0.4977, 0.7065], ["O", 0.7893, 0.3971, 0.9017], ["La", 0.1817, 0.8349, 0.8531], ["O", 0.5322, 0.1609, 0.6744], ["O", 0.4618, 0.2716, 0.7213], ["Ga", 0.0265, 0.5242, 0.7794], ["La", 0.8159, 0.773, 0.8684], ["O", 0.0056, 0.4946, 0.6315], ["O", 0.6422, 0.5208, 0.8519], ["O", 0.6661, 0.3131, 0.9586], ["La", 0.644, 0.6289, 0.8026], ["La", 0.1736, 0.6567, 0.9302], ["O", 0.583, 0.0718, 0.8084], ["O", 0.0154, 0.3655, 0.6913], ["La", 0.2737, 0.7863, 0.7295], ["Ga", 0.1471, 0.0225, 0.7294], ["O", 0.6308, 0.3006, 0.6256], ["O", 0.3448, 0.3927, 0.8728], ["O", 0.5341, 0.3926, 0.7754], ["Ga", 0.1539, 0.1559, 0.9511], ["O", 0.7239, 0.9225, 0.7273], ["O", 0.8628, 0.7773, 0.8179], ["O", 0.4935, 0.821, 0.6799], ["O", 0.4244, 0.7276, 0.7468], ["La", 0.0399, 0.9689, 0.7951], ["O", 0.6189, 0.0418, 0.9084], ["O", 0.5245, 0.226, 0.8555], ["O", 0.6362, 0.8318, 0.7886], ["O", 0.8224, 0.6544, 0.6305], ["Ga", 0.9895, 0.8324, 0.9507], ["O", 0.8441, 0.203, 0.8488], ["O", 0.2532, 0.1065, 0.761], ["O", 0.9367, 0.4546, 0.7439], ["O", 0.0996, 0.4026, 0.7814], ["O", 0.5023, 0.0045, 0.7249], ["Ga", 0.344, 0.3008, 0.766], ["Ga", 0.6069, 0.7821, 0.7513], ["O", 0.8535, 0.1743, 0.6284], ["Ga", 0.3195, 0.3162, 0.6401], ["O", 0.1625, 0.4531, 0.8416], ["Ga", 0.1159, 0.992, 0.8971], ["La", 0.6081, 0.0214, 0.8606], ["La", 0.7892, 0.3015, 0.658], ["O", 0.9947, 0.492, 0.9598], ["O", 0.0049, 0.9954, 0.965], ["La", 0.6526, 0.6603, 0.6583], ["La", 0.0934, 0.2723, 0.8712], ["O", 0.1302, 0.6558, 0.6925], ["Ga", 0.6218, 0.9704, 0.7019], ["Ga", 0.8591, 0.8641, 0.7232], ["O", 0.2785, 0.3649, 0.7372], ["La", 0.683, 0.48, 0.7312], ["O", 0.3437, 0.6542, 0.9599], ["Ga", 0.3818, 0.3724, 0.7058], ["Ga", 0.5008, 0.8486, 0.6418], ["O", 0.8184, 0.4878, 0.692], ["La", 0.4188, 0.8117, 0.7971], ["La", 0.9635, 0.1039, 0.661], ["O", 0.9598, 0.8364, 0.9132], ["O", 0.9674, 0.6605, 0.8654], ["La", 0.031, 0.261, 0.7377], ["O", 0.4995, 0.9987, 0.6253], ["O", 0.475, 0.4765, 0.6289], ["O", 0.3755, 0.7103, 0.9058], ["O", 0.1733, 0.7025, 0.7761], ["O", 0.4739, 0.9647, 0.9605], ["O", 0.141, 0.8166, 0.961], ["La", 0.4464, 0.1778, 0.8097], ["O", 0.2476, 0.9743, 0.8142], ["O", 0.5481, 0.5285, 0.6992], ["La", 0.8276, 0.4381, 0.8549], ["O", 0.6501, 0.8373, 0.8561], ["O", 0.0273, 0.0734, 0.7129], ["O", 0.3138, 0.1554, 0.9619], ["O", 0.7109, 0.6904, 0.7483], ["La", 0.191, 0.5227, 0.6571], ["La", 0.5747, 0.8519, 0.9354], ["O", 0.383, 0.8199, 0.8451], ["O", 0.5181, 0.5059, 0.9617], ["O", 0.1631, 0.3212, 0.6276], ["O", 0.327, 0.1616, 0.6271], ["O", 0.6018, 0.6556, 0.9079], ["O", 0.3563, 0.6839, 0.6273], ["O", 0.7707, 0.107, 0.6842], ["O", 0.1001, 0.4136, 0.9072], ["O", 0.1686, 0.32, 0.9622], ["O", 0.2458, 0.9755, 0.705], ["Ga", 0.474, 0.1411, 0.6387], ["O", 0.4926, 0.3406, 0.9109], ["La", 0.4252, 0.6377, 0.8639], ["La", 0.0246, 0.7753, 0.658], ["La", 0.8306, 0.1924, 0.8012], ["O", 0.8756, 0.4314, 0.8036], ["O", 0.6543, 0.8385, 0.629], ["O", 0.27, 0.2864, 0.8024], ["La", 0.8679, 0.2888, 0.9328], ["Ga", 0.2348, 0.4332, 0.8084], ["O", 0.1457, 0.1565, 0.9128], ["Ga", 0.4985, 0.366, 0.8722], ["O", 0.7935, 0.0975, 0.9618], ["O", 0.8507, 0.8077, 0.6869], ["O", 0.2593, 0.9519, 0.898]]}, "structure_after_r2scan": {"lattice_angstrom": [[9.567, 5.524, 0.0], [-9.567, 5.524, 0.0], [0.0, 0.0, 47.571]], "sites_fractional": [["Ga", 0.0029, 0.5019, 0.5918], ["Ga", 0.1728, 0.835, 0.59], ["Ga", 0.0029, 0.9963, 0.5913], ["Ga", 0.1649, 0.3333, 0.5887], ["Ga", 0.3384, 0.6712, 0.589], ["Ga", 0.3321, 0.1678, 0.5875], ["Ga", 0.5022, 0.5022, 0.5895], ["Ga", 0.6711, 0.8384, 0.5906], ["Ga", 0.5038, 0.003, 0.5864], ["Ga", 0.667, 0.334, 0.5876], ["Ga", 0.8371, 0.6676, 0.5914], ["Ga", 0.8378, 0.1697, 0.5905], ["N", 0.1693, 0.6663, 0.5765], ["N", 0.3364, 0.004, 0.5754], ["N", 0.1655, 0.1662, 0.5761], ["N", 0.3349, 0.5017, 0.5764], ["N", 0.5048, 0.8361, 0.5756], ["N", 0.4997, 0.3355, 0.5754], ["N", 0.6698, 0.6697, 0.5775], ["N", 0.8379, 0.0018, 0.5771], ["N", 0.6718, 0.1687, 0.5753], ["N", 0.8364, 0.5015, 0.577], ["N", 0.0032, 0.8317, 0.5765], ["N", 0.002, 0.3371, 0.5762], ["Ga", 0.1664, 0.6661, 0.5356], ["Ga", 0.333, 0.0001, 0.5347], ["Ga", 0.1656, 0.1661, 0.5352], ["Ga", 0.3334, 0.5002, 0.5353], ["Ga", 0.5009, 0.8332, 0.5348], ["Ga", 0.4999, 0.3339, 0.5347], ["Ga", 0.6677, 0.6675, 0.5359], ["Ga", 0.8342, 0.0004, 0.5359], ["Ga", 0.6683, 0.1672, 0.5347], ["Ga", 0.8349, 0.5012, 0.5358], ["Ga", 0.0002, 0.8331, 0.5358], ["Ga", 0.9999, 0.3342, 0.5355], ["N", 0.0, 0.5, 0.5218], ["N", 0.1667, 0.8333, 0.5218], ["N", 0.0, 0.0, 0.5218], ["N", 0.1667, 0.3333, 0.5218], ["N", 0.3333, 0.6667, 0.5218], ["N", 0.3333, 0.1667, 0.5218], ["N", 0.5, 0.5, 0.5218], ["N", 0.6667, 0.8333, 0.5218], ["N", 0.5, 0.0, 0.5218], ["N", 0.6667, 0.3333, 0.5218], ["N", 0.8333, 0.6667, 0.5218], ["N", 0.8333, 0.1667, 0.5218], ["Ga", 0.0, 0.5, 0.4806], ["Ga", 0.1667, 0.8333, 0.4806], ["Ga", 0.0, 0.0, 0.4806], ["Ga", 0.1667, 0.3333, 0.4806], ["Ga", 0.3333, 0.6667, 0.4806], ["Ga", 0.3333, 0.1667, 0.4806], ["Ga", 0.5, 0.5, 0.4806], ["Ga", 0.6667, 0.8333, 0.4806], ["Ga", 0.5, 0.0, 0.4806], ["Ga", 0.6667, 0.3333, 0.4806], ["Ga", 0.8333, 0.6667, 0.4806], ["Ga", 0.8333, 0.1667, 0.4806], ["N", 0.1667, 0.6667, 0.4672], ["N", 0.3333, 1.0, 0.4672], ["N", 0.1667, 0.1667, 0.4672], ["N", 0.3333, 0.5, 0.4672], ["N", 0.5, 0.8333, 0.4672], ["N", 0.5, 0.3333, 0.4672], ["N", 0.6667, 0.6667, 0.4672], ["N", 0.8333, 1.0, 0.4672], ["N", 0.6667, 0.1667, 0.4672], ["N", 0.8333, 0.5, 0.4672], ["N", 0.0, 0.8333, 0.4672], ["N", 1.0, 0.3333, 0.4672], ["Ga", 0.1667, 0.6667, 0.426], ["Ga", 0.3333, 1.0, 0.426], ["Ga", 0.1667, 0.1667, 0.426], ["Ga", 0.3333, 0.5, 0.426], ["Ga", 0.5, 0.8333, 0.426], ["Ga", 0.5, 0.3333, 0.426], ["Ga", 0.6667, 0.6667, 0.426], ["Ga", 0.8333, 1.0, 0.426], ["Ga", 0.6667, 0.1667, 0.426], ["Ga", 0.8333, 0.5, 0.426], ["Ga", 0.0, 0.8333, 0.426], ["Ga", 1.0, 0.3333, 0.426], ["N", 0.0, 0.5, 0.4126], ["N", 0.1667, 0.8333, 0.4126], ["N", 0.0, 0.0, 0.4126], ["N", 0.1667, 0.3333, 0.4126], ["N", 0.3333, 0.6667, 0.4126], ["N", 0.3333, 0.1667, 0.4126], ["N", 0.5, 0.5, 0.4126], ["N", 0.6667, 0.8333, 0.4126], ["N", 0.5, 0.0, 0.4126], ["N", 0.6667, 0.3333, 0.4126], ["N", 0.8333, 0.6667, 0.4126], ["N", 0.8333, 0.1667, 0.4126], ["Ga", 0.0, 0.5, 0.3714], ["Ga", 0.1667, 0.8333, 0.3714], ["Ga", 0.0, 0.0, 0.3714], ["Ga", 0.1667, 0.3333, 0.3714], ["Ga", 0.3333, 0.6667, 0.3714], ["Ga", 0.3333, 0.1667, 0.3714], ["Ga", 0.5, 0.5, 0.3714], ["Ga", 0.6667, 0.8333, 0.3714], ["Ga", 0.5, 0.0, 0.3714], ["Ga", 0.6667, 0.3333, 0.3714], ["Ga", 0.8333, 0.6667, 0.3714], ["Ga", 0.8333, 0.1667, 0.3714], ["N", 0.1667, 0.6667, 0.358], ["N", 0.3333, 1.0, 0.358], ["N", 0.1667, 0.1667, 0.358], ["N", 0.3333, 0.5, 0.358], ["N", 0.5, 0.8333, 0.358], ["N", 0.5, 0.3333, 0.358], ["N", 0.6667, 0.6667, 0.358], ["N", 0.8333, 1.0, 0.358], ["N", 0.6667, 0.1667, 0.358], ["N", 0.8333, 0.5, 0.358], ["N", 0.0, 0.8333, 0.358], ["N", 1.0, 0.3333, 0.358], ["H", 0.3333, 1.0, 0.3365], ["H", 0.1667, 0.1667, 0.3365], ["H", 0.3333, 0.5, 0.3365], ["H", 0.5, 0.8333, 0.3365], ["H", 0.6667, 0.6667, 0.3365], ["H", 0.6667, 0.1667, 0.3365], ["H", 0.8333, 0.5, 0.3365], ["H", 0.0, 0.8333, 0.3365], ["H", 1.0, 0.3333, 0.3365], ["Ga", 0.9962, 0.4986, 0.9988], ["Ga", 0.166, 0.8331, 0.999], ["Ga", 0.9995, 0.0005, 0.0041], ["Ga", 0.163, 0.3362, 0.0019], ["Ga", 0.3321, 0.6634, 0.9967], ["Ga", 0.3304, 0.1665, 0.0007], ["Ga", 0.4969, 0.4956, 0.9999], ["Ga", 0.6659, 0.8314, 0.0081], ["Ga", 0.4969, 0.0004, 0.9979], ["Ga", 0.6644, 0.331, 0.9971], ["Ga", 0.8338, 0.6694, 0.0014], ["Ga", 0.8252, 0.1577, 0.9982], ["N", 0.1673, 0.666, 0.0121], ["N", 0.3308, 0.9987, 0.0131], ["N", 0.1658, 0.1692, 0.0149], ["N", 0.3333, 0.502, 0.0135], ["N", 0.4974, 0.832, 0.0124], ["N", 0.4997, 0.3306, 0.0133], ["N", 0.6642, 0.6636, 0.0146], ["N", 0.8319, 0.9985, 0.0152], ["N", 0.6628, 0.1648, 0.0127], ["N", 0.8295, 0.4995, 0.0127], ["N", 0.0014, 0.8336, 0.0147], ["N", 0.9915, 0.3291, 0.0131], ["Ga", 0.1667, 0.6663, 0.0535], ["Ga", 0.3329, 0.9998, 0.054], ["Ga", 0.168, 0.1681, 0.0553], ["Ga", 0.3336, 0.501, 0.0543], ["Ga", 0.4967, 0.8332, 0.0546], ["Ga", 0.5008, 0.3326, 0.0541], ["Ga", 0.6663, 0.6642, 0.0557], ["Ga", 0.8346, 0.0022, 0.056], ["Ga", 0.666, 0.1669, 0.0535], ["Ga", 0.8325, 0.4986, 0.0538], ["Ga", 0.001, 0.8328, 0.0551], ["Ga", 0.9982, 0.3328, 0.054], ["N", 0.0, 0.5, 0.068], ["N", 0.1667, 0.8333, 0.068], ["N", 0.0, 0.0, 0.068], ["N", 0.1667, 0.3333, 0.068], ["N", 0.3333, 0.6667, 0.068], ["N", 0.3333, 0.1667, 0.068], ["N", 0.5, 0.5, 0.068], ["N", 0.6667, 0.8333, 0.068], ["N", 0.5, 0.0, 0.068], ["N", 0.6667, 0.3333, 0.068], ["N", 0.8333, 0.6667, 0.068], ["N", 0.8333, 0.1667, 0.068], ["Ga", 0.0, 0.5, 0.1092], ["Ga", 0.1667, 0.8333, 0.1092], ["Ga", 0.0, 0.0, 0.1092], ["Ga", 0.1667, 0.3333, 0.1092], ["Ga", 0.3333, 0.6667, 0.1092], ["Ga", 0.3333, 0.1667, 0.1092], ["Ga", 0.5, 0.5, 0.1092], ["Ga", 0.6667, 0.8333, 0.1092], ["Ga", 0.5, 0.0, 0.1092], ["Ga", 0.6667, 0.3333, 0.1092], ["Ga", 0.8333, 0.6667, 0.1092], ["Ga", 0.8333, 0.1667, 0.1092], ["N", 0.1667, 0.6667, 0.1226], ["N", 0.3333, 1.0, 0.1226], ["N", 0.1667, 0.1667, 0.1226], ["N", 0.3333, 0.5, 0.1226], ["N", 0.5, 0.8333, 0.1226], ["N", 0.5, 0.3333, 0.1226], ["N", 0.6667, 0.6667, 0.1226], ["N", 0.8333, 1.0, 0.1226], ["N", 0.6667, 0.1667, 0.1226], ["N", 0.8333, 0.5, 0.1226], ["N", 0.0, 0.8333, 0.1226], ["N", 1.0, 0.3333, 0.1226], ["Ga", 0.1667, 0.6667, 0.1638], ["Ga", 0.3333, 1.0, 0.1638], ["Ga", 0.1667, 0.1667, 0.1638], ["Ga", 0.3333, 0.5, 0.1638], ["Ga", 0.5, 0.8333, 0.1638], ["Ga", 0.5, 0.3333, 0.1638], ["Ga", 0.6667, 0.6667, 0.1638], ["Ga", 0.8333, 1.0, 0.1638], ["Ga", 0.6667, 0.1667, 0.1638], ["Ga", 0.8333, 0.5, 0.1638], ["Ga", 0.0, 0.8333, 0.1638], ["Ga", 1.0, 0.3333, 0.1638], ["N", 0.0, 0.5, 0.1772], ["N", 0.1667, 0.8333, 0.1772], ["N", 0.0, 0.0, 0.1772], ["N", 0.1667, 0.3333, 0.1772], ["N", 0.3333, 0.6667, 0.1772], ["N", 0.3333, 0.1667, 0.1772], ["N", 0.5, 0.5, 0.1772], ["N", 0.6667, 0.8333, 0.1772], ["N", 0.5, 0.0, 0.1772], ["N", 0.6667, 0.3333, 0.1772], ["N", 0.8333, 0.6667, 0.1772], ["N", 0.8333, 0.1667, 0.1772], ["Ga", 0.0, 0.5, 0.2184], ["Ga", 0.1667, 0.8333, 0.2184], ["Ga", 0.0, 0.0, 0.2184], ["Ga", 0.1667, 0.3333, 0.2184], ["Ga", 0.3333, 0.6667, 0.2184], ["Ga", 0.3333, 0.1667, 0.2184], ["Ga", 0.5, 0.5, 0.2184], ["Ga", 0.6667, 0.8333, 0.2184], ["Ga", 0.5, 0.0, 0.2184], ["Ga", 0.6667, 0.3333, 0.2184], ["Ga", 0.8333, 0.6667, 0.2184], ["Ga", 0.8333, 0.1667, 0.2184], ["N", 0.1667, 0.6667, 0.2318], ["N", 0.3333, 1.0, 0.2318], ["N", 0.1667, 0.1667, 0.2318], ["N", 0.3333, 0.5, 0.2318], ["N", 0.5, 0.8333, 0.2318], ["N", 0.5, 0.3333, 0.2318], ["N", 0.6667, 0.6667, 0.2318], ["N", 0.8333, 1.0, 0.2318], ["N", 0.6667, 0.1667, 0.2318], ["N", 0.8333, 0.5, 0.2318], ["N", 0.0, 0.8333, 0.2318], ["N", 1.0, 0.3333, 0.2318], ["H", 0.3333, 1.0, 0.2533], ["H", 0.1667, 0.1667, 0.2533], ["H", 0.3333, 0.5, 0.2533], ["H", 0.5, 0.8333, 0.2533], ["H", 0.6667, 0.6667, 0.2533], ["H", 0.6667, 0.1667, 0.2533], ["H", 0.8333, 0.5, 0.2533], ["H", 0.0, 0.8333, 0.2533], ["H", 1.0, 0.3333, 0.2533], ["O", 0.0442, 0.0552, 0.8608], ["La", 0.3527, 0.4697, 0.9283], ["La", 0.4574, 0.1408, 0.9287], ["O", 0.0036, 0.9059, 0.7469], ["La", 0.6968, 0.534, 0.931], ["O", 0.9595, 0.1591, 0.7758], ["O", 0.8367, 0.7085, 0.9635], ["Ga", 0.4562, 0.1361, 0.7086], ["O", 0.1953, 0.8414, 0.6276], ["O", 0.0112, 0.9841, 0.6295], ["O", 0.4306, 0.6339, 0.8115], ["O", 0.2928, 0.3624, 0.6772], ["Ga", 0.9872, 0.5328, 0.7061], ["O", 0.8184, 0.4503, 0.9029], ["La", 0.2156, 0.8556, 0.8558], ["O", 0.5441, 0.1806, 0.6751], ["O", 0.4785, 0.2993, 0.7222], ["Ga", 0.0496, 0.581, 0.7779], ["La", 0.8388, 0.8212, 0.8683], ["O", 0.0099, 0.5001, 0.631], ["O", 0.6586, 0.5739, 0.8562], ["O", 0.6662, 0.3272, 0.9581], ["La", 0.6547, 0.6495, 0.8038], ["La", 0.1594, 0.6571, 0.9289], ["O", 0.6017, 0.1143, 0.8059], ["O", 0.021, 0.3935, 0.6924], ["La", 0.3062, 0.8094, 0.7256], ["Ga", 0.1693, 0.0549, 0.7328], ["O", 0.6411, 0.3088, 0.6255], ["O", 0.3535, 0.4265, 0.8714], ["O", 0.5382, 0.4071, 0.7794], ["Ga", 0.1486, 0.1697, 0.9512], ["O", 0.7359, 0.9299, 0.7255], ["O", 0.8689, 0.8197, 0.8201], ["O", 0.4975, 0.8477, 0.6813], ["O", 0.4501, 0.7493, 0.7454], ["La", 0.0419, 0.0116, 0.7982], ["O", 0.6338, 0.0989, 0.908], ["O", 0.556, 0.2851, 0.8522], ["O", 0.6592, 0.8598, 0.7876], ["O", 0.8359, 0.6669, 0.6302], ["Ga", 0.9965, 0.8526, 0.9486], ["O", 0.8639, 0.2568, 0.8469], ["O", 0.2635, 0.1434, 0.7648], ["O", 0.947, 0.4942, 0.7437], ["O", 0.1195, 0.4572, 0.7812], ["O", 0.5304, 0.0388, 0.7266], ["Ga", 0.3528, 0.3386, 0.7694], ["Ga", 0.6292, 0.7929, 0.7509], ["O", 0.8556, 0.185, 0.6285], ["Ga", 0.3347, 0.3363, 0.6413], ["O", 0.1809, 0.5133, 0.8425], ["Ga", 0.1294, 0.0448, 0.8934], ["La", 0.6322, 0.0703, 0.8599], ["La", 0.7998, 0.321, 0.6592], ["O", 0.9905, 0.4969, 0.9606], ["O", 0.0036, 0.0075, 0.965], ["La", 0.6708, 0.6715, 0.6591], ["La", 0.1024, 0.3133, 0.8688], ["O", 0.1435, 0.6822, 0.6905], ["Ga", 0.6378, 0.9931, 0.7028], ["Ga", 0.9003, 0.9293, 0.7191], ["O", 0.3033, 0.4051, 0.7386], ["La", 0.7019, 0.4978, 0.7348], ["O", 0.3411, 0.663, 0.9578], ["Ga", 0.4077, 0.4096, 0.7075], ["Ga", 0.5064, 0.8581, 0.643], ["O", 0.831, 0.5224, 0.6908], ["La", 0.4519, 0.8521, 0.7938], ["La", 0.9659, 0.1103, 0.6597], ["O", 0.9839, 0.8832, 0.9115], ["O", 0.99, 0.7038, 0.8657], ["La", 0.0578, 0.3059, 0.7382], ["O", 0.5028, 0.0065, 0.626], ["O", 0.4917, 0.4922, 0.6288], ["O", 0.3609, 0.7722, 0.9007], ["O", 0.2036, 0.7513, 0.7712], ["O", 0.472, 0.9804, 0.96], ["O", 0.1407, 0.8271, 0.96], ["La", 0.4442, 0.1948, 0.81], ["O", 0.2362, 0.0023, 0.8195], ["O", 0.5769, 0.5628, 0.7014], ["La", 0.8409, 0.4828, 0.8553], ["O", 0.6674, 0.8882, 0.869], ["O", 0.059, 0.1163, 0.7128], ["O", 0.3074, 0.1648, 0.962], ["O", 0.7095, 0.6832, 0.7544], ["La", 0.1944, 0.5318, 0.6573], ["La", 0.5656, 0.8746, 0.9306], ["O", 0.4226, 0.8685, 0.8416], ["O", 0.513, 0.4996, 0.9624], ["O", 0.1732, 0.3296, 0.628], ["O", 0.3384, 0.178, 0.6284], ["O", 0.5631, 0.6683, 0.9122], ["O", 0.364, 0.6924, 0.6279], ["O", 0.7866, 0.1283, 0.6849], ["O", 0.1062, 0.4396, 0.9076], ["O", 0.1628, 0.331, 0.9635], ["O", 0.2659, 0.0039, 0.7087], ["Ga", 0.4843, 0.1529, 0.6395], ["O", 0.4971, 0.3604, 0.909], ["La", 0.4399, 0.6777, 0.8651], ["La", 0.0381, 0.7956, 0.6578], ["La", 0.8466, 0.2574, 0.7988], ["O", 0.8993, 0.4989, 0.8024], ["O", 0.6592, 0.846, 0.63], ["O", 0.2672, 0.3256, 0.804], ["La", 0.8589, 0.2996, 0.9321], ["Ga", 0.2485, 0.4831, 0.8094], ["O", 0.1588, 0.1995, 0.9133], ["Ga", 0.5087, 0.4039, 0.8711], ["O", 0.7943, 0.1102, 0.9613], ["O", 0.8805, 0.863, 0.683], ["O", 0.2791, 0.0178, 0.8924]]}, "definitions": "The barrier for holes is the channel's valence edge less the insulator's, and that for electrons is the insulator's conduction edge less the channel's. By our own rule, the glass's valence edge passes over one filled level for every 20 anions, which in oxides usually puts it 0.2 to 0.7 eV under the highest, and with nitrogen can put it further. Its conduction edge passes over up to as many empty levels that are spread over fewer than ten atoms.", "run_times": ["r²SCAN and HSE06 on the channel's crystal (4 atoms): 11 s on 16 vCPUs (Intel Xeon).", "melt, quench and vibrations of the glass with PET-MAD, 6 runs (100 atoms): 925 to 2,149 s each on 4 vCPUs (AMD EPYC, Intel Xeon).", "r²SCAN relaxation of the glass in the DFT code, 6 runs (100 atoms): 144 to 600 s each on 16 vCPUs (AMD EPYC).", "levels of the glass in the DFT code, once with HSE06 and twice with dielectric-dependent PBE0, 6 runs (100 atoms): 343 to 1,923 s each on 16 vCPUs (AMD EPYC, Intel Xeon).", "melt and quench of the insulator on the channel with PET-MAD, 10 runs (282 atoms): 697 to 1,788 s each on 16 vCPUs (AMD EPYC, Intel Xeon).", "r²SCAN relaxation of the stack in the DFT code, 10 runs (372 atoms): 405 to 843 s each on 16 vCPUs (AMD EPYC, Intel Xeon)."]}